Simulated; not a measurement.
{"formula": "YV2Ga4", "space_group": "I4/mmm", "property": "relaxed structure and formation energy", "method": {"name": "r²SCAN", "program": "dft", "known_error": "On magnetic metals in our tests, it missed measured formation enthalpies by 0.08 eV per atom and volumes by 2% on average. Its competing phases and elements may have used one too. Put on one zero, their energies agreed within 0.13 meV per atom in nine of ten, but about one magnetic run in fifty ended in another state."}, "notes": ["A learned potential took the relaxation's first steps, and DFT finished it. No distortion of lower symmetry was looked for, except any that an order of spins or orbitals brings, so the crystal may be unstable against one.", "The hull is built from a list of measured and predicted phases of these elements, in the same method. Most of those were relaxed by a learned potential and then loosely by DFT, which in a few left the potential's cell as it was.", "In our tests the cohesive energies of 22 transition metals missed by 0.4 eV per atom on average, and a compound carries its elements' errors in proportion.", "The states at the Fermi level are averaged over about 0.1 eV.", "The formation energy is relative to hcp Y (ferromagnetic in r²SCAN, unlike the real metal; the moments lower that metal by about 40 meV per Y atom), bcc V and α-Ga.", "Our list of phases has no other structure of this formula, so none was compared.", "r²SCAN can give a metal moments that are too large, or that the real one lacks, and can choose the wrong order."], "structure": {"cell": {"a": 6.612, "c": 5.31}, "sites": [["Y", "2a", 0, 0, 0], ["V", "4d", 0, 0.5, 0.25], ["Ga", "8h", 0.3043, 0.3043, 0]], "relaxed_in": "r²SCAN", "before_relaxation": {"source": "a calculated one, made by putting other elements into a structure from the Materials Project or the Crystallography Open Database and relaxing it with the learned potential PET-OMat", "space_group": "I4/mmm", "cell": {"a": 6.649, "c": 5.24}, "sites": [["Y", "2a", 0, 0, 0], ["V", "4d", 0, 0.5, 0.25], ["Ga", "8h", 0.3018, 0.3018, 0]]}}, "values": {"formation_energy_eV_per_atom": -0.512, "energy_above_hull_meV_per_atom": 0, "cohesive_energy_eV_per_atom": 4.06, "band_gap_eV": 0.0, "states_at_fermi_level_per_eV_per_atom": 0.51, "unenhanced_sommerfeld_coefficient_mJ_per_K2_per_mol_of_atoms": 1.2, "density_g_per_cm3": 6.72, "volume_Å3_per_atom": 16.58, "magnetic_order": "antiferromagnetic", "kind_of_order_is_decided_in_this_method": true, "net_moment_μB_per_formula_unit": 0.0, "dimensions_of_bonding": 3, "is_polar": false, "nearest_neighbours_Å": {"Ga–Ga": 2.59, "V–V": 2.66, "Y–Ga": 2.85}, "neighbours": {"Y": "12 Ga (4 at 2.85 and 8 at 3.22 Å)", "V": "2 V at 2.66 Å and 8 Ga at 2.74 Å", "Ga": "4 Ga (2 at 2.59 and 2 at 2.84 Å), 4 V at 2.74 Å and 3 Y (1 at 2.85 and 2 at 3.22 Å)"}, "shortest_distances_of_other_pairs_Å": {"Y–V": 3.56}, "lowest_mixture_of_other_formulas": [{"formula": "VGa", "space_group": "P4/mmm", "share_of_atoms": 0.571, "formation_energy_eV_per_atom": -0.301, "structure_is_by_analogy": true}, {"formula": "YGa2", "space_group": "P6/mmm", "share_of_atoms": 0.429, "formation_energy_eV_per_atom": -0.773, "structure_is_from": "the Materials Project"}], "energy_above_that_mixture_meV_per_atom": -9}, "notes_on_the_results": {"notes": ["The relaxed crystal is itself among the listed phases, one built by analogy with a form of ErV₂Ga₄."]}, "run_times": {"relaxation_and_ground_state": ["r²SCAN single point, 15 runs: from 7 s (7 atoms, 360 k-points, light settings) to 27 s (7 atoms, 768 k-points, spin-polarised) on 4 vCPUs, summing to 4.4 min.", "r²SCAN single point, 7 runs (14 atoms, spin-polarised): from 10 s (180 k-points, light settings) to 22 s (384 k-points) on 16 vCPUs (AMD EPYC), summing to 1.8 min.", "r²SCAN relaxation, 5 runs: from 8 s (7 atoms, 768 k-points, 4 steps) to 23 s (14 atoms, 160 k-points, spin-polarised, 6 steps) on 16 vCPUs (AMD EPYC), summing to 63 s.", "r²SCAN single point with band energies (14 atoms, 384 k-points, bands at 118 k-points, spin-polarised): 26 s on 16 vCPUs (AMD EPYC).", "Together these used 70 vCPU-minutes."]}}